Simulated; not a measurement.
{"formula": "LaTi2Pt2", "space_group": "I4/mmm", "property": "orbital make-up of the electronic states", "method": {"name": "r²SCAN, with Löwdin's projections of the states", "program": "our DFT code", "known_error": "In our tests on 61 crystals, our DFT code and VASP agreed within 0.05 eV on a centre and 1 point on a share nine times in ten, but another choice of orbitals often changes a share by 10 to 60% of itself, and typically moves a centre by 0.1 eV, or by 0.3 for an early metal's d and 0.7 for a metal's p."}, "notes": ["Our DFT code projects the states on free atoms' orbitals, made orthogonal by Löwdin's method, and our own script averages over energy, so counts and shares are approximate.", "A shell's centre is the mean energy of the middle 80% of its filled states, over all its element's atoms, and its marks are the means around their 10% and 90% points. Its count includes its share of the bonds, so a formally empty shell has one too.", "Energies are from the Fermi level, and states are counted down to −12 eV, or −17 for La 5d and Ti 3d. A shell may have gaps between its marks, so its centre is a mean and needn't be a level. Weight in a distant band can pull a mark far out, and the centre too.", "Densities of states are of both spins, and are converged to about 5%, except beside narrow peaks and in dips. Those at the Fermi level are averaged over about 0.1 eV, so beside a steep edge they take in its tail.", "The rest of the states lies in shells that aren't named, such as most elements' outer s, or in no orbital, as between the atoms. Most metals' empty p shells aren't projected on, so their neighbours' counts and shares take in part of that weight.", "The d shell of La is wide enough to take in part of the neighbours' states, so its weight in the filled states and at the Fermi level can be too high.", "The f shell of La is empty in the free atom, so its count is mixed in from other states, and its weight in the filled states and at the Fermi level depends much on the projection.", "These states are calculated without spin–orbit coupling, which would split Pt 5d."], "values": {"filled_shells": {"La 5d": {"electrons_per_atom": 2.3, "centre_eV": -2.13, "lower_mark_eV": -5.2, "upper_mark_eV": -0.2}, "La 4f": {"electrons_per_atom": 0.1, "centre_eV": -1.97, "lower_mark_eV": -4.7, "upper_mark_eV": -0.2}, "Ti 3d": {"electrons_per_atom": 2.8, "centre_eV": -2.2, "lower_mark_eV": -4.8, "upper_mark_eV": -0.3}, "Pt 5d": {"electrons_per_atom": 8.8, "centre_eV": -4.36, "lower_mark_eV": -5.1, "upper_mark_eV": -3.3}}, "states_at_the_fermi_level_per_eV_per_atom": 0.81, "mean_states_per_eV_per_atom_in_ranges_from_the_fermi_level": {"−1.5 to 0 eV": 0.73, "−0.3 to 0 eV": 0.78, "0 to 0.3 eV": 0.79, "0 to 1.5 eV": 1.41}, "shares_at_the_fermi_level_percent": {"Ti 3d": 41, "La 5d": 28, "Pt 5d": 7, "La 4f": 3, "the rest": 22}, "states_at_the_fermi_level_per_eV_per_atom_of_its_element": {"La 5d": 1.12, "La 4f": 0.11, "Ti 3d": 0.83, "Pt 5d": 0.13}}, "structure": {"cell": {"a": 4.411, "c": 10.653}, "sites": [["La", "2a", 0, 0, 0], ["Ti", "4d", 0, 0.5, 0.25], ["Pt", "4e", 0, 0, 0.3723]], "relaxed_in": "r²SCAN", "starting_structure": "a calculated one from the Alexandria database"}, "ground_state": {"method": "r²SCAN", "program": "our DFT code", "energy_above_hull_meV_per_atom": 36, "magnetic_order": "none"}, "notes_on_the_results": {"notes": ["Within 1.5 eV of the Fermi level the density of states, per eV and atom and averaged over about 0.1 eV, is highest (2.74) at +0.95 eV. Within 1.5 eV of the Fermi level it is lowest (0.44) at −1.25 eV."]}, "run_times": {"this_property": ["Our DFT code, r²SCAN single point with density of states (5 atoms, 9×9×9 k-mesh, 16×16×16 k-mesh for the density of states): 34 s on 4 vCPUs (AMD EPYC)."]}}